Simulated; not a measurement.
{"formula": "SrGa2O4", "space_group": "P2_1", "property": "Pockels effect", "method": {"name": "r²SCAN perturbation theory for χ⁽²⁾, the Raman tensors, the Born charges and the vibrations at Γ, in a clamped cell at 0 K and at low optical frequency", "program": "The DFT code, with our own scripts for combining those by Veithen, Gonze and Ghosez's formula", "known_error": "In our tests on ten bulk crystals with gaps over 1.5 eV in r²SCAN, a main entry was typically 16% from the measured one and 0.6 to 1.3 times it, but three or four times off against films of AlN and GaN, and other entries were rougher."}, "notes": ["r is in Voigt's notation, with x along a, y along b and z normal to both. Symmetry gives the entries that aren't listed, and all change sign in the inverted crystal.", "Each largest value is over all polarisations of the light and directions of the field. The field's sense, which isn't given, is the one that makes r positive, and its parts' signs follow that.", "A field E changes the refractive index n by −n³rE/2.", "A direction in square brackets is a lattice vector's.", "The electrons' and the ions' parts are given for the six largest entries only.", "The remaining notes are on the crystal's structure and ground state.", "The gap in r²SCAN is typically 20 to 30% too narrow, by our tests."], "caution": "The crystal's structure or ground state is in some doubt; see the notes after the results.", "structure": {"cell": {"a": 5.316, "b": 8.984, "c": 8.496, "beta": 93.77}, "sites": [["Sr", "2a", 0.1964, 0, 0.0361], ["Sr", "2a", 0.2459, 0.008, 0.49], ["Ga", "2a", 0.1927, 0.6756, 0.3242], ["Ga", "2a", 0.2239, 0.6726, 0.7159], ["Ga", "2a", 0.2694, 0.3449, 0.2024], ["Ga", "2a", 0.2942, 0.333, 0.8094], ["O", "2a", 0.0627, 0.7931, 0.852], ["O", "2a", 0.0894, 0.4841, 0.7298], ["O", "2a", 0.0961, 0.7361, 0.5201], ["O", "2a", 0.1165, 0.1568, 0.7898], ["O", "2a", 0.3419, 0.4925, 0.3469], ["O", "2a", 0.3694, 0.4075, 0.0103], ["O", "2a", 0.3944, 0.8293, 0.2699], ["O", "2a", 0.4293, 0.1685, 0.2643]], "relaxed_in": "r²SCAN", "starting_structure": "a guess, made by putting other elements into another crystal's structure, and relaxing or resizing it with learned potentials"}, "values": {"largest_r_pm_per_V": 1.86, "largest_n3r_pm_per_V": 10.3, "largest_n3r_over_the_permittivity_along_the_field_pm_per_V": 1.08, "of_the_largest_r": {"light_polarised": "along [1 0 −1]", "field": "along b", "electrons_part_pm_per_V": 0.27, "ions_part_pm_per_V": 1.59, "clamped_permittivity_along_the_field": 9.53, "vibrations_that_give_most": [{"frequency_cm-1": 70, "part_pm_per_V": 0.69, "kinetic_energy": "39% on Ga, 31% on O and 30% on Sr"}]}, "r_pm_per_V": {"r32": -1.29, "r22": -0.82, "r12": -0.8, "r52": 0.78, "r43": -0.69, "r61": 0.42, "r41": 0.25, "r63": -0.03}, "electrons_parts_pm_per_V": {"r32": -0.26, "r22": 0.18, "r12": -0.04, "r52": 0.08, "r43": -0.26, "r61": -0.04}, "ions_parts_pm_per_V": {"r32": -1.02, "r22": -0.99, "r12": -0.76, "r52": 0.69, "r43": -0.43, "r61": 0.46}, "refractive_indices_for_light_polarised": {"at θ = 9° from z and φ = 180° from x": 1.764, "along b": 1.784, "at θ = 81° from z and φ = 0° from x": 1.791}}, "ground_state": {"method": "r²SCAN", "program": "dft", "energy_above_hull_meV_per_atom": 7, "magnetic_order": "none"}, "notes_on_the_results": {"notes": ["The electrons' response keeps r²SCAN's own gap, which is about 3.7 eV on its k-mesh, though a mesh can miss the band edges. The cell is clamped, as above its acoustic resonances, so the part that a piezoelectric strain adds is left out.", "The product n³r is largest for about the same light and field as r.", "The ratio of n³r to the clamped permittivity along the field is largest for about the same light and field as r.", "The remaining notes are on the crystal's structure and ground state.", "The crystal lies 7 meV per atom above another structure of this formula, one from the Materials Project in space group P2_1/c."]}, "run_times": {"this_property": ["r²SCAN DFPT Raman tensors and χ⁽²⁾ with their ground state (28 atoms, 12 k-points, 45-point k-mesh for the density and further k-points of its own for the field's response): 8.1 min on 16 vCPUs (Intel Xeon).", "r²SCAN DFPT Γ-point phonons, permittivity and Born charges with their ground state (28 atoms, 24 k-points, further k-points of its own for the field's response): 6.7 min on 16 vCPUs (Intel Xeon).", "Together these used 4.0 vCPU-hours."]}}